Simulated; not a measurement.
{"formula": "La2FeRu3", "space_group": "R-3m", "property": "relaxed structure and formation energy", "method": {"name": "r²SCAN", "program": "dft", "known_error": "On magnetic metals in our tests, it missed measured formation enthalpies by 0.08 eV per atom and volumes by 2% on average. Its competing phases and elements may have used any of our builds. Put on one zero, their energies agreed within 0.13 meV per atom in nine of ten, but about one magnetic run in fifty ended in another state."}, "notes": ["A learned potential took the relaxation's first steps, and DFT finished it. No distortion of lower symmetry was looked for, except any that an order of spins or orbitals brings, so the crystal may be unstable against one.", "The hull is built from a list of measured and predicted phases of these elements, in the same method. Most of those were relaxed by a learned potential and then loosely by DFT, which in a few left the potential's cell as it was.", "In our tests the cohesive energies of 22 transition metals missed by 0.4 eV per atom on average, and a compound carries its elements' errors in proportion.", "The states at the Fermi level are averaged over about 0.1 eV.", "Our list of phases has no other structure of this formula, so none was compared.", "r²SCAN puts the magnetic metals Cr, Fe and Co too low in energy beside many of their compounds, so one that has been made can seem unstable, most of all where that element is among its competing phases. In our tests, the formation energies of CoSb, Co₂P, Zr₂Co, HfCo₂, FeGe, FeSi and Cr₃Si lay about 0.1 to 0.2 eV per atom above measured ones, but those of Pt's alloys with Cr or Fe (CrPt₃, FePt, FePt₃ and Fe₃Pt) lay about as far below.", "r²SCAN can give a metal moments that are too large, or that the real one lacks, and can choose the wrong order."], "structure": {"cell": {"a": 5.58, "c": 12.442}, "sites": [["La", "6c", 0, 0, 0.3727], ["Fe", "3a", 0, 0, 0], ["Ru", "9d", 0.5, 0, 0.5]], "relaxed_in": "r²SCAN", "before_relaxation": {"source": "a guess, made by putting other elements into another crystal's structure, and relaxing or resizing it with learned potentials", "space_group": "R-3m", "cell": {"a": 5.562, "c": 12.523}, "sites": [["La", "6c", 0, 0, 0.3743], ["Fe", "3a", 0, 0, 0], ["Ru", "9d", 0.5, 0, 0.5]]}}, "values": {"formation_energy_eV_per_atom": -0.099, "energy_above_hull_meV_per_atom": 63, "cohesive_energy_eV_per_atom": 5.34, "band_gap_eV": 0.0, "states_at_fermi_level_per_eV_per_atom": 0.93, "unenhanced_sommerfeld_coefficient_mJ_per_K2_per_mol_of_atoms": 2.18, "density_g_per_cm3": 9.46, "volume_Å3_per_atom": 18.64, "magnetic_order": "ferromagnetic", "kind_of_order_is_decided_in_this_method": true, "net_moment_μB_per_formula_unit": 4.0, "dimensions_of_bonding": 3, "is_polar": false, "nearest_neighbours_Å": {"Fe–Ru": 2.63, "La–Ru": 3.03}, "neighbours": {"La": "9 Ru (3 at 3.03 and 6 at 3.21 Å), 4 La (1 at 3.17 and 3 at 3.37 Å) and 3 Fe at 3.26 Å", "Fe": "6 Ru at 2.63 Å and 6 La at 3.26 Å [icosahedron]", "Ru": "2 Fe at 2.63 Å, 4 Ru at 2.79 Å and 6 La (2 at 3.03 and 4 at 3.21 Å) [icosahedron]"}, "lowest_mixture_of_other_formulas": [{"formula": "LaRu", "space_group": "P6_3/mmc", "share_of_atoms": 0.667, "formation_energy_eV_per_atom": -0.244, "structure_is_from": "OQMD"}, {"formula": "Fe", "share_of_atoms": 0.167}, {"formula": "Ru", "share_of_atoms": 0.167}], "energy_above_that_mixture_meV_per_atom": 63}, "notes_on_the_results": {"notes": ["The formation energy is relative to double hcp La, ferromagnetic bcc Fe and hcp Ru.", "The relaxed crystal is itself among the listed phases, one built by analogy with a form of Ce₂FeRu₃."]}, "run_times": {"relaxation_and_ground_state": ["The learned potential PET-OMat, first guess at the structure, which DFT may not use (6 atoms): 9 s on 4 vCPUs (AMD EPYC).", "r²SCAN single point, 9 runs: from 9 s (6 atoms, 80 k-points, spin-polarised) to 23 s (6 atoms, 500 k-points, spin-polarised, light settings) on 4 vCPUs (AMD EPYC), summing to 2.3 min.", "r²SCAN single point, 5 runs (spin-polarised): from 15 s (12 atoms, 250 k-points, light settings) to 38 s (24 atoms, 128 k-points, light settings) on 16 vCPUs (AMD EPYC), summing to 2.3 min.", "r²SCAN relaxation, 5 runs (spin-polarised): from 16 s (6 atoms, 7×7×7 k-mesh, 9 steps) to 66 s (12 atoms, 500 k-points, 5 steps) on 16 vCPUs (AMD EPYC), summing to 3.3 min.", "r²SCAN single point with band energies (6 atoms, 784 k-points, bands at 247 k-points, spin-polarised): 22 s on 16 vCPUs (AMD EPYC).", "Together these used 1.8 vCPU-hours."]}}